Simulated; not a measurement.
{"formula": "LiBaAgSiS4", "space_group": "I-4", "property": "relaxed structure and formation energy", "method": {"name": "r²SCAN", "program": "dft", "known_error": "On compounds other than oxides and halides in our tests, it missed measured formation enthalpies by 0.06 eV per atom and volumes by 1.6% on average. Its competing phases and elements may have used any of our builds. Put on one zero, their energies agreed within 0.13 meV per atom in nine of ten, but about one magnetic run in fifty ended in another state."}, "notes": ["A learned potential took the relaxation's first steps, and DFT finished it. No distortion of lower symmetry was looked for, except any that an order of spins or orbitals brings, so the crystal may be unstable against one.", "The hull is built from a list of measured and predicted phases of these elements, in the same method. Most of those were relaxed by a learned potential and then loosely by DFT, which in a few left the potential's cell as it was.", "In our tests the cohesive energies of 22 transition metals missed by 0.4 eV per atom on average, and a compound carries its elements' errors in proportion.", "Our list of phases has no other structure of this formula, so none was compared.", "r²SCAN puts Cu's and Ag's filled d levels too high, so such a compound's gap is typically 0.6 to 1.1 eV too narrow, and can close."], "structure": {"cell": {"a": 6.66, "c": 8.102}, "sites": [["Li", "2a", 0, 0, 0], ["Ag", "2b", 0, 0, 0.5], ["Ba", "2c", 0, 0.5, 0.25], ["Si", "2d", 0, 0.5, 0.75], ["S", "8g", 0.1776, 0.3073, 0.9009]], "relaxed_in": "r²SCAN", "before_relaxation": {"source": "a calculated one from the Open Quantum Materials Database", "space_group": "I-4", "cell": {"a": 6.673, "c": 8.127}, "sites": [["Li", "2a", 0, 0, 0], ["Ag", "2b", 0, 0, 0.5], ["Ba", "2c", 0, 0.5, 0.25], ["Si", "2d", 0, 0.5, 0.75], ["S", "8g", 0.1771, 0.3067, 0.9015]]}}, "values": {"formation_energy_eV_per_atom": -1.335, "energy_above_hull_meV_per_atom": 0, "cohesive_energy_eV_per_atom": 4.21, "band_gap_eV": 2.38, "gap_is_direct": true, "least_direct_gap_eV": 2.38, "density_g_per_cm3": 3.77, "volume_Å3_per_atom": 22.46, "magnetic_order": "none", "dimensions_of_bonding": 3, "is_polar": false, "nearest_neighbours_Å": {"Si–S": 2.13, "Li–S": 2.5, "Ag–S": 2.63, "Ba–S": 3.21}, "neighbours": {"Li": "4 S at 2.50 Å [LiS₄, with angles of 96 and 142°]", "Ag": "4 S at 2.63 Å [AgS₄, with angles of 95 and 144°]", "Ba": "8 S (4 at 3.21 and 4 at 3.32 Å) [BaS₈ triangular dodecahedron]", "Si": "4 S at 2.13 Å [SiS₄ tetrahedron]", "S": "1 Si at 2.13 Å, 1 Li at 2.50 Å, 1 Ag at 2.63 Å and 2 Ba at 3.21 and 3.32 Å"}, "shortest_distances_of_other_pairs_Å": {"Li–Ba": 3.9, "Li–Si": 3.9, "Ag–Ba": 3.9, "Ag–Si": 3.9}, "lowest_mixture_of_other_formulas": [{"formula": "BaAg2SiS4", "space_group": "I222", "share_of_atoms": 0.5, "formation_energy_eV_per_atom": -1.07, "structure_is_from": "OQMD"}, {"formula": "Li2BaSiS4", "space_group": "I-42m", "share_of_atoms": 0.5, "formation_energy_eV_per_atom": -1.596, "structure_is_from": "Alexandria"}], "energy_above_that_mixture_meV_per_atom": -2}, "notes_on_the_results": {"notes": ["Through its 4 S, Li shares edges with 4 Ba, and corners with 4 Ag and 4 Si. Through its 4 S, Ag shares edges with 4 Ba, and corners with 4 Li and 4 Si. Through its 8 S, Ba shares edges with 4 Li, 4 Ag and 2 Si, and corners with 8 Ba and 4 Si. Through its 4 S, Si shares edges with 2 Ba, and corners with 4 Li, 4 Ag and 4 Ba.", "The formation energy is relative to bcc Li, fcc Ag, bcc Ba, diamond Si and orthorhombic S₈.", "No moments survive from a start with parallel spins.", "The band gap is direct, at the zone-boundary point k = (0, 0, 1). Here k is in the reciprocal axes of the conventional cell."]}, "run_times": {"relaxation_and_ground_state": ["The learned potential PET-MAD, first guess at the structure, which DFT may not use (8 atoms): 12 s on 4 vCPUs (Intel Xeon).", "r²SCAN single point, 2 runs (8 atoms): 5 s (192 k-points) and 15 s (4×4×4 k-mesh, spin-polarised) on 4 vCPUs.", "r²SCAN relaxation (8 atoms, 4×4×4 k-mesh, 4 steps): 6 s on 4 vCPUs (AMD EPYC).", "r²SCAN single point with band energies, 2 runs (8 atoms, 4×4×4 k-mesh): 4 s (bands at 10 k-points) and 7 s (bands at 75 k-points) on 4 vCPUs (AMD EPYC).", "Together these used 3.3 vCPU-minutes."]}}